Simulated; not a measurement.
{"formula": "Ag4Au4Al", "space_group": "I4/mmm", "property": "plasma frequency and Fermi velocity", "method": {"name": "r²SCAN", "program": "The DFT code and BoltzTraP2 26.3.1", "known_error": "In our tests on 28 metals, its plasma frequencies missed the measured ones by 13% in the median and were mostly too high, most of all in the magnets Fe and FeSn, at 1.7 and 2.6 times the measured."}, "notes": ["BoltzTraP2 interpolated the bands from 843 irreducible k-points. The sums over the Fermi surface are at 300 K, without spin–orbit coupling. The plasma frequency is Drude's, unscreened. All electrons are taken to have one mean free path λ, which isn't calculated. Correlations that make electrons heavier are left out."], "structure": {"cell": {"a": 9.079, "c": 3.73}, "sites": [["Ag", "8i", 0.3346, 0, 0], ["Au", "8h", 0.3394, 0.3394, 0], ["Al", "2a", 0, 0, 0]], "relaxed_in": "r²SCAN", "starting_structure": "a calculated one from the Alexandria database"}, "values": {"plasma_frequency_eV": 7.21, "rms_fermi_velocity_1e5_m_per_s": 11.1, "resistivity_times_mean_free_path_1e-16_ohm_m2": 11.1, "lowest_plasma_frequency_eV": 6.79, "highest_plasma_frequency_eV": 7.41, "resistivity_times_mean_free_path_along_best_axis_1e-16_ohm_m2": 10.7, "resistivity_times_mean_free_path_along_worst_axis_1e-16_ohm_m2": 12.2}, "ground_state": {"method": "r²SCAN", "program": "dft", "energy_above_hull_meV_per_atom": 37, "magnetic_order": "none"}, "notes_on_the_results": {"notes": ["The plasma frequency is 7.41 eV in the ab plane and 6.79 along c, with a root mean square of 7.21. On their own k-mesh, these sums have 0.28 states per eV and atom at the Fermi level.", "The resistivity times λ is 10.7 × 10⁻¹⁶ Ω m² in the ab plane and 12.2 along c, with a harmonic mean of 11.1."]}, "run_times": {"this_property": ["r²SCAN single point with band energies (9 atoms, 375 k-points, bands at 78 k-points): 20 s on 4 vCPUs (AMD EPYC).", "r²SCAN single point with band energies, 6 runs (9 atoms, 375 k-points): from 9 s (bands at 150 k-points) to 19 s (bands at 843 k-points) on 16 vCPUs (AMD EPYC), summing to 89 s.", "BoltzTraP2, band interpolation and Boltzmann transport, 4 runs (9 atoms): from 14 s (5 bands, 78 irreducible k-points) to 15 s (6 bands, 843 irreducible k-points) on 4 vCPUs (AMD EPYC), summing to 58 s.", "Together these used 29 vCPU-minutes."]}}